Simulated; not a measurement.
{"formula": "KPu2Cl6", "space_group": "P-31m", "property": "magnetic ground state among collinear orders", "method": {"name": "r²SCAN+rVV10", "program": "dft", "known_error": "On compounds of Ce, Yb and the actinides in our tests, it told rightly whether a magnet has a net moment or is an antiferromagnet in 29 of 41, and gave moments to 30 of 43 that have no magnetic order."}, "notes": ["The moments are spins alone, and a site's is that within a sphere whose radius is about 0.4 of its atom's shortest bond.", "The values with spin–orbit coupling rest on a further run, with no atom moved and the spins started along c. All the others leave it out. A small change in an actinide's spin doesn't show that the coupling matters little.", "The polarisation is averaged over about 0.1 eV.", "A partly filled 5f shell has several states in r²SCAN, and a calculation can end in one that is up to 0.1 eV per atom above the lowest, with another gap and another ranking of the magnetic orders. In our tests, r²SCAN's volumes for metals with moments on plutonium ran from 6% too small to 10% too large. In our tests, r²SCAN put plutonium's dihalides, Pu₂Cl₅ and Pu₂Br₅ 50 to 150 meV per atom below mixtures of the metal and the trihalide. That is doubtful, since a study of the phase diagram of Pu and PuCl₃ found no lower chloride (Los Alamos report LADC-5728).", "The moments on plutonium are the spins alone, without the orbital moment, which opposes the spin and is usually as large or larger. The real moments on plutonium, and their order, may be quite different, and in many such metals they vanish. With five 5f electrons plutonium's real moment is about 1 μB at most, and with six it is zero, so a larger spin here doesn't mean a larger real moment.", "Without a U, r²SCAN+rVV10 can turn an insulating oxide or halide with moments into a metal.", "r²SCAN+rVV10 can give a metal moments that are too large, or that the real one lacks, and can choose the wrong order."], "caution": "Some of these results are doubtful; see the notes after them.", "structure": {"cell": {"a": 7.344, "c": 6.215}, "sites": [["K", "1a", 0, 0, 0], ["Pu", "2d", "1/3", "2/3", 0.5], ["Cl", "6k", 0.3604, 0, 0.2591]], "relaxed_in": "r²SCAN+rVV10", "starting_structure": "a calculated one from the Alexandria database"}, "values": {"magnetic_order": "ferromagnetic", "kind_of_order_is_decided_in_this_method": false, "net_moment_μB_per_formula_unit": 11.0, "magnetisation_T": 0.44, "site_moments_μB": {"Pu": 5.1}, "spin_polarisation_at_fermi_level_percent": 100, "whole_band_gap_of_the_insulating_spin_eV": 6.2, "with_spin_orbit": {"sizes_of_spin_moments_μB": {"Pu": 4.94}, "net_spin_moment_μB_per_formula_unit": 10.72}, "without_it_on_the_same_k_points": {"sizes_of_spin_moments_μB": {"Pu": 5.1}, "net_spin_moment_μB_per_formula_unit": 11.0}, "list_of_orders_from_another_structure_or_filling": [{"order": "spins opposed in none of the Pu–Pu pairs at 4.22 Å, none at 4.25 Å and all at 6.22 Å", "energy_meV_per_magnetic_atom": -0.5}, {"order": "parallel spins", "energy_meV_per_magnetic_atom": 0}, {"order": "spins opposed in none of the Pu–Pu pairs at 4.22 Å, all at 4.25 Å and all at 6.22 Å", "energy_meV_per_magnetic_atom": 13.9}, {"order": "spins opposed in all of the Pu–Pu pairs at 4.22 Å, none at 4.25 Å and none at 6.22 Å", "energy_meV_per_magnetic_atom": 14.1}]}, "ground_state": {"method": "r²SCAN+rVV10", "program": "dft", "energy_above_hull_meV_per_atom": 60}, "notes_on_the_results": {"notes": ["By their coarse meshes of k-points, the list's energies can be several meV off.", "The runs in the list of orders had another structure, spin state or filling of the orbitals than the ground state, so their energies don't measure the coupling of its spins.", "The magnetic order is undecided, since the lowest states are too close to rank with confidence. One of them has opposed spins and no net moment, and the values are for another.", "This is the lowest state found from 23 collinear starts. The list's distances and energies, per Pu, are from rougher runs with fewer k-points, on one structure close to the final one. With the two compared states relaxed and with the full k-points, the best other state lies 0.3 meV per Pu higher. The list leaves out further states, from +15.2 up.", "Parallel spins gain 76 meV per Pu on leaving the crystal's symmetry, under which the electrons share a degenerate level's orbitals equally. That comes from filling some of those orbitals rather than others, together with the distortion, and mostly from the filling if the atoms hardly move.", "Spin–orbit coupling, which the search of orders leaves out, splits an f shell's levels by itself, so the real crystal may gain nothing by distorting.", "A distortion to a lower symmetry strains the crystal by up to 0.5% and shifts atoms by up to 0.04 Å, which is averaged out in the structure that is given.", "It is a half-metal, with its gap in the minority spin. DFT can miss strong correlation in the 5f bands of plutonium, so the real states at the Fermi level may be quite different."]}}